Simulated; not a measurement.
{"conductor": "NiSi (MnP type)", "space_group": "Pnma (62)", "shape": "a free-standing wire along [100]", "atoms_in_the_bare_cut's_repeat": "Ni38Si38", "nominal_diameter_nm_at_r²SCAN's_lattice": 1.5, "series": ["The wires of NiSi (MnP type) along [100]"], "about": "The ballistic conductance counts the channels that are open along the current, with the atoms at rest. It's the most that this perfect periodic structure could pass, with ideal contacts, and isn't a resistivity: a real line conducts far less once it's longer than a mean free path, and roughness can scatter its surface's states most.", "method": "Plane-wave PAW DFT in VASP, in r²SCAN, PBEsol and RPBE, at 450 eV, with the datasets Si and Ni, about 11 Å of vacuum and no dipole correction. The structure is r²SCAN's, and in PBEsol and RPBE it's scaled evenly to that method's own bulk volume, without being relaxed again. The self-consistent run, which gives the work function, has a Gaussian smearing of 0.06 eV, and k-points that span 60 Å or more. In its fixed potential we took the bands and their slopes at 39 k-points in r²SCAN, on a mesh that is 3 times as fine near the Fermi level. Our own script then continued each level linearly across its cell of that mesh, found the chemical potential at 300 K, and averaged the number of open channels over the electrons' energies. The bulk's values are calculated likewise, along the same direction. The nominal diameter and cross-section are those of a cylinder that holds the conductor's atoms at the bulk's mean volume for an atom. The excess energy is at 0 K, over as much of the bulk crystal as its atoms make. 1 fΩ m² is 10⁻¹⁵ Ω m², and one quantum is 77.5 µS.", "structure_found_by": "Of the round cuts of about this diameter through the crystal, we took the one that breaks the fewest bonds for its girth and keeps near the formula, by a count of bonds and not by DFT. It keeps r²SCAN's bulk lattice along its axis, in the shortest repeat. PBEsol relaxed all its atoms, both as cut and from a shaken start with no symmetry. The shaken one ended no lower, to within 18 meV, so r²SCAN then relaxed the other. Longer repeats and other packings weren't searched, so it needn't be the lowest form, and a real wire might reconstruct or break up. r²SCAN's relaxation has 0.1 eV of smearing, and k-points that span 40 Å or more. With those it also tried a start with parallel moments and one with mixed signs. No moment of 0.1 μB stayed that lowers the cell by 3 meV, so the final runs start with no spin.", "tests": "Our sums gave free electrons' exact conductance within 1% in one, two and three dimensions, but they can miscount at a node or a small gap, usually upwards, unless the mesh there is very fine. Several metals' bulk conductances are within about 1% of those that a second code, our DFT code, gave by another method, and CoSi's and CuAl2's within 3%. A finer mesh moved most tested bulks' by at most about 1%. In six wires, of Cu, Ru, Mo, NiAl, CoSi and NbAs, a cutoff of 600 eV, 5 Å more vacuum or denser k-points in the self-consistent run moved r²SCAN's conductance by at most 1.3%, its excess energy by 0.2% and its work function by 0.09 eV (2%). Two other settings matter more. ", "lab_check": "The conductance hasn't been checked against measurements. The work functions missed our check, on 24 clean faces of ten elements, in films of 1.5 nm or more, against Derry, Kern and Worth's recommended values (as arXiv:1902.07811 quotes them). On average r²SCAN's were 0.28 eV (5.9%) off, PBEsol's 0.20 eV (4.2%) and RPBE's 0.41 eV (8.7%), mostly too low, where our mark was 5%. Their changes between faces were 38 to 43% off, against a mark of 35%, though about 89% had the right sign.", "results": {"r²SCAN": {"ballistic_conductance_along": {"[100]": {"in_quanta_of_2e2_over_h": 7.69, "per_area_of_the_cross_section_per_fOhm_m2": 0.337, "the_bulk's_per_fOhm_m2": 0.647, "over_the_bulk's": 0.521, "quanta_with_the_chemical_potential_shifted_by_eV": {"-0.2": 7.25, "-0.1": 8.49, "+0.1": 8.32, "+0.2": 8.01}, "conductivity_over_the_bulk's_if_all_states_had_one_lifetime": 0.355}}, "density_of_states_at_the_chemical_potential_per_eV_and_atom_of_the_conductor": 0.215, "the_bulk's_density_of_states": 0.248, "work_function_eV": 4.73, "excess_energy_eV_per_atom": 0.363, "excess_energy_per_nominal_surface_J_m2": 1.83}, "PBEsol": {"lengths_scaled_by": 0.9976, "ballistic_conductance_along": {"[100]": {"in_quanta_of_2e2_over_h": 7.79, "per_area_of_the_cross_section_per_fOhm_m2": 0.344, "the_bulk's_per_fOhm_m2": 0.654, "over_the_bulk's": 0.525, "quanta_with_the_chemical_potential_shifted_by_eV": {"-0.2": 7.39, "-0.1": 8.64, "+0.1": 8.8, "+0.2": 7.96}, "conductivity_over_the_bulk's_if_all_states_had_one_lifetime": 0.35}}, "density_of_states_at_the_chemical_potential_per_eV_and_atom_of_the_conductor": 0.235, "the_bulk's_density_of_states": 0.258, "work_function_eV": 4.7, "excess_energy_eV_per_atom": 0.394, "excess_energy_per_nominal_surface_J_m2": 2.0}, "RPBE": {"lengths_scaled_by": 1.0158, "ballistic_conductance_along": {"[100]": {"in_quanta_of_2e2_over_h": 7.68, "per_area_of_the_cross_section_per_fOhm_m2": 0.326, "the_bulk's_per_fOhm_m2": 0.637, "over_the_bulk's": 0.512, "quanta_with_the_chemical_potential_shifted_by_eV": {"-0.2": 7.68, "-0.1": 8.53, "+0.1": 8.86, "+0.2": 7.89}, "conductivity_over_the_bulk's_if_all_states_had_one_lifetime": 0.354}}, "density_of_states_at_the_chemical_potential_per_eV_and_atom_of_the_conductor": 0.232, "the_bulk's_density_of_states": 0.276, "work_function_eV": 4.57, "excess_energy_eV_per_atom": 0.298, "excess_energy_per_nominal_surface_J_m2": 1.46}}, "agreement_on_the_conductance_per_area": {"[100]": {"range_across_methods_as_percent_of_their_mean": 5, "it_is": "below the bulk's in every method"}}, "inside_the_wire": {"about": "In r²SCAN. The shares of the conductance along [100] weigh each state by its projections on the atoms' spheres, which favour d orbitals.", "a_bond_joins_atoms_of_the_ideal_cut_within_A": 2.72, "percent_of_the_bulk's_bonds_lost": 14, "mean_change_in_a_bond's_length_percent": -1.1, "widest_distance_across_between_nuclei_A": 15.0, "percent_of_atoms_that_lost_a_bond": 47, "percent_of_the_conductance_on_those": 50}, "structure_in_r²SCAN": {"repeat_A": [[5.1166, 0.0, 0.0]], "currents'_directions": {"[100]": [1.0, 0.0, 0.0]}, "atoms_A": [["Ni", 2.599, 6.475, 11.537], ["Ni", 0.041, 6.475, 10.893], ["Si", 0.93, 6.475, 13.049], ["Si", 3.488, 6.475, 9.381], ["Si", 1.6, 8.152, 10.273], ["Si", 1.6, 4.798, 10.273], ["Si", 4.158, 8.152, 12.157], ["Si", 4.159, 4.798, 12.157], ["Ni", -0.045, 8.128, 8.709], ["Ni", -0.045, 4.821, 8.708], ["Ni", 2.513, 8.129, 13.722], ["Ni", 2.513, 4.822, 13.722], ["Ni", 2.572, 9.818, 11.518], ["Ni", 2.572, 3.133, 11.518], ["Ni", 0.014, 9.817, 10.912], ["Ni", 0.014, 3.132, 10.912], ["Ni", 2.502, 8.087, 8.09], ["Ni", 2.502, 4.864, 8.09], ["Ni", -0.056, 8.086, 14.34], ["Ni", -0.056, 4.863, 14.34], ["Si", 3.423, 6.475, 15.01], ["Si", 0.865, 6.475, 7.42], ["Si", 0.945, 9.75, 13.098], ["Si", 0.946, 3.2, 13.099], ["Si", 3.504, 9.75, 9.331], ["Si", 3.503, 3.2, 9.332], ["Si", 4.141, 8.015, 6.52], ["Si", 4.138, 4.936, 6.517], ["Si", 1.579, 8.014, 15.913], ["Si", 1.582, 4.935, 15.91], ["Si", 3.518, 9.751, 15.131], ["Si", 3.518, 3.2, 15.132], ["Si", 0.959, 9.75, 7.299], ["Si", 0.959, 3.199, 7.299], ["Si", 1.594, 1.597, 9.981], ["Si", 1.593, 11.353, 9.98], ["Si", 4.152, 1.597, 12.45], ["Si", 4.152, 11.353, 12.449], ["Ni", -0.009, 6.472, 16.433], ["Ni", 2.549, 6.478, 5.997], ["Ni", -0.095, 1.596, 8.52], ["Ni", -0.095, 11.354, 8.518], ["Ni", 2.463, 1.596, 13.912], ["Ni", 2.463, 11.354, 13.91], ["Ni", 2.634, 6.475, 17.306], ["Ni", 0.075, 6.475, 5.124], ["Ni", 2.582, 11.249, 7.922], ["Ni", 2.582, 1.7, 7.923], ["Ni", 0.024, 1.701, 14.508], ["Ni", 0.024, 11.25, 14.507], ["Ni", 0.057, 9.551, 16.554], ["Ni", 0.057, 3.402, 16.554], ["Ni", 2.616, 9.548, 5.876], ["Ni", 2.616, 3.399, 5.876], ["Ni", 2.583, 12.577, 11.528], ["Ni", 2.583, 0.373, 11.529], ["Ni", 0.025, 12.577, 10.901], ["Ni", 0.025, 0.373, 10.902], ["Si", 1.761, 8.042, 4.4], ["Si", 1.762, 4.908, 4.405], ["Si", 4.32, 8.042, 18.025], ["Si", 4.319, 4.908, 18.03], ["Ni", 2.662, 9.363, 17.222], ["Ni", 2.663, 3.589, 17.223], ["Ni", 0.105, 9.361, 5.207], ["Ni", 0.104, 3.587, 5.208], ["Si", 4.202, 11.024, 6.334], ["Si", 4.203, 1.924, 6.335], ["Si", 1.644, 1.926, 16.097], ["Si", 1.644, 11.026, 16.095], ["Si", 0.93, 12.778, 12.989], ["Si", 0.929, 0.172, 12.99], ["Si", 3.488, 12.778, 9.44], ["Si", 3.488, 0.172, 9.441], ["Si", 0.8, 6.475, 18.732], ["Si", 3.359, 6.475, 3.698]]}, "run_times": ["r²SCAN relaxation of a bulk crystal, in VASP, 2 runs (8 atoms): 88 to 351 s each on 16 vCPUs (AMD EPYC).", "r²SCAN bands of a bulk crystal, in VASP (8 atoms): 718 s on 32 vCPUs (AMD EPYC).", "PBEsol relaxation of a bulk crystal, in VASP, which ended unfinished (8 atoms): 273 s on 16 vCPUs (AMD EPYC).", "PBEsol relaxation of a bulk crystal, in VASP (8 atoms): 122 s on 16 vCPUs (AMD EPYC).", "PBEsol bands of a bulk crystal, in VASP (8 atoms): 364 s on 32 vCPUs (AMD EPYC).", "RPBE relaxation of a bulk crystal, in VASP, which ended unfinished (8 atoms): 314 s on 16 vCPUs (AMD EPYC).", "RPBE relaxation of a bulk crystal, in VASP (8 atoms): 87 s on 16 vCPUs (AMD EPYC).", "RPBE bands of a bulk crystal, in VASP (8 atoms): 421 s on 32 vCPUs (AMD EPYC).", "PBEsol relaxation of a wire, in VASP, which ended unfinished, 2 runs (76 atoms): 9,741 to 12,707 s each on 32 vCPUs (AMD EPYC, Intel Xeon).", "PBEsol relaxation of a wire, in VASP, 2 runs (76 atoms): 2,405 to 3,630 s each on 32 vCPUs (AMD EPYC).", "r²SCAN relaxation of a wire, in VASP (76 atoms): 5,162 s on 32 vCPUs (AMD EPYC).", "r²SCAN single point of a wire, in VASP, 2 runs (76 atoms): 3,090 to 3,377 s each on 32 vCPUs (AMD EPYC).", "r²SCAN bands of a wire, in VASP (76 atoms): 11,467 s on 32 vCPUs (AMD EPYC).", "r²SCAN single point of a bulk crystal, in VASP (8 atoms): 343 s on 16 vCPUs (AMD EPYC).", "PBEsol bands of a wire, in VASP (76 atoms): 7,239 s on 32 vCPUs (Intel Xeon).", "PBEsol single point of a bulk crystal, in VASP (8 atoms): 114 s on 16 vCPUs (AMD EPYC).", "RPBE bands of a wire, in VASP (76 atoms): 10,457 s on 32 vCPUs (AMD EPYC).", "RPBE single point of a bulk crystal, in VASP (8 atoms): 153 s on 16 vCPUs (AMD EPYC)."]}